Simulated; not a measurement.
{"material": "amorphous AlSmO₃ on Si", "family": "amorphous insulators on silicon, germanium and other cubic channels", "design": {"channel": "Si", "host": "Al", "guest": "Sm", "share": 0.5, "nitrogen": 0}, "what": "one periodic stack of amorphous AlSmO₃ and Si(001), with two interfaces", "formula": "Al24Sm24O88Si88", "method": "A stack is periodic, with two abrupt interfaces on Si(001), and has no native oxide, interlayer, hydrogen or fixed charge. The insulator has just enough extra anions to take the electrons of the faces' cut bonds. The insulator was melted and quenched between the faces by the learned potential PET-MAD, with every mass set to 25 u, under restraints that keep the channel whole, its back bonds free of anions, the anions apart and the film unpolarised. Then r²SCAN relaxed it for up to about eight steps at one k-point, with the channel's inner planes held, and lined up the two sides by the potentials at their atoms. The insulator's edges are medians over 6 cells of the glass alone, which PET-MAD quenched and r²SCAN relaxed. They are from PBE0 with 1/ε∞ of exact exchange, in one snapshot of PET-MAD's zero-point and 300 K vibrations. The channel's edges are HSE06's at r²SCAN's lattice, with the valence edge raised as spin–orbit coupling raises r²SCAN's. The code is our DFT code, but for the channel's lattice and spin–orbit shift and the glass's ε∞, which are VASP's.", "check_against_measurements": {"summary": "This method failed its check, against internal photoemission from one group on 12 channels and photoemission from seven groups on silicon. Between channels, a change in the insulator's conduction edge over the channel's valence edge was 0.68 eV off (root mean square), where 0.5 was allowed and predicting no change gives 0.70. A change of insulator was 0.69 eV off for electrons, against 0.64, and 0.87 for holes, against 0.92. Without silica, both were about twice as far off as predicting no change. Against internal photoemission, the conduction edges of insulators other than silica lay 0.5 eV too low on silicon, on average, and 0.5 eV too high on germanium. Barriers for holes were 0.7 eV too high on average, and Al₂O₃'s and HfO₂'s on silicon 0.9 to 2.3 eV too high. Nine of the alloy channels weren't compared, SiGe among them. The channel's gap, which the barrier for electrons subtracts, is unchecked, as are the density, the permittivity and the bonds.", "properties": {}}, "known_limit": "Where our DFT code holds a lanthanide's 4f shell in the core, it uses pslibrary's PAW files with an added f projector. That projector was set by agreement with VASP, so a repeat in VASP isn't wholly independent.", "caveats": ["The potential feels no long-range field, and it sets where the ions near the interface end up, and so the interface's dipole. Melting eight pairs again in r²SCAN moved their mean barriers by up to 0.7 eV, and the standard errors leave that out.", "A stack has a gap if r²SCAN gives it over 0.3 eV at its one k-point. The others are averaged in, and the mean is unsound if they are the majority.", "The learned potential treated Sm as Y. DFT has Sm with its 4f shell in the core, so the edges leave out any 4f levels.", "By our own rule, a cell is partly crystallised if its cations' strongest Bragg peak is over half a perfect crystal's. Glassy ones have 0.15 to 0.4 of it, and some lie between.", "The hybrid's gaps of these glasses can miss those of real films by about 2 eV either way. Silica's is 9.9 eV against a measured 8.9 (Afanas'ev and Stesmans, 2000)."], "against_photoemission": "This very pair wasn't compared. In the check's Al₂O₃ on Si, the insulator's conduction edge over the channel's valence edge is 1.37 eV below the median of 4 series of measurements (whose values span 0.6 eV), and the barrier for holes is 1.87 eV above the median of 6 series of measurements (whose values span 1.0 eV). In the check's Al₂Hf₂O₇ on Si, the insulator's conduction edge over the channel's valence edge is 0.76 eV below one group's measured value, and the barrier for holes is 1.77 eV above one group's measured value. In the check's AlLaO₃ on Si, the insulator's conduction edge over the channel's valence edge is within 0.1 eV of one group's measured value, and the barrier for holes is 0.36 eV above what follows from that group's gap of the insulator. This design may miss by another amount.", "this_stack": {"electron_barrier_ev": 2.108, "hole_barrier_ev": 3.002, "r2scan_gap_at_one_k_point_ev": 1.116}, "mean_of_all_stacks": {"electron_barrier_ev": 2.06, "hole_barrier_ev": 3.05, "percent_with_a_gap": 90.0}, "partly_crystallised": false, "strongest_bragg_peak_of_the_cations": 0.173, "mean_atom_of_the_channel_faces": {"bonds_to_insulator_anions": 2.0, "bonds_to_insulator_cations": 0.062, "bonds_along_the_face": 0.0, "share_with_under_four_bonds": 0.0}, "largest_force_left_ev_angstrom": 0.329, "quench_ps": 13.8, "structure_from_learned_potential": {"lattice_angstrom": [[10.88, 0.0, 0.0], [0.0, 10.88, 0.0], [0.0, 0.0, 30.789]], "sites_fractional": [["Si", 0.0443, 0.0248, 0.4523], ["Si", 0.2335, 0.2527, 0.4347], ["Si", 0.977, 0.4992, 0.4416], ["Si", 0.2861, 0.7567, 0.4373], ["Si", 0.479, 0.9804, 0.4446], ["Si", 0.7752, 0.2874, 0.4495], ["Si", 0.536, 0.5242, 0.4438], ["Si", 0.7425, 0.7305, 0.4419], ["Si", 0.1174, 0.3893, 0.3956], ["Si", 0.3804, 0.1293, 0.3986], ["Si", 0.1302, 0.8741, 0.4018], ["Si", 0.3944, 0.6217, 0.3952], ["Si", 0.6346, 0.3772, 0.3994], ["Si", 0.881, 0.1265, 0.4083], ["Si", 0.6277, 0.8769, 0.4014], ["Si", 0.8714, 0.6269, 0.3936], ["Si", 0.9965, 0.249, 0.3555], ["Si", 0.2515, 0.0014, 0.3548], ["Si", 0.0033, 0.7549, 0.3545], ["Si", 0.2544, 0.5039, 0.3532], ["Si", 0.5053, 0.2533, 0.3548], ["Si", 0.7555, 0.0046, 0.3582], ["Si", 0.5086, 0.7561, 0.3526], ["Si", 0.7494, 0.4995, 0.3516], ["Si", 0.125, 0.125, 0.3092], ["Si", 0.375, 0.375, 0.3092], ["Si", 0.125, 0.625, 0.3092], ["Si", 0.375, 0.875, 0.3092], ["Si", 0.625, 0.125, 0.3092], ["Si", 0.875, 0.375, 0.3092], ["Si", 0.625, 0.625, 0.3092], ["Si", 0.875, 0.875, 0.3092], ["Si", 0.0, 0.0, 0.265], ["Si", 0.25, 0.25, 0.265], ["Si", 0.0, 0.5, 0.265], ["Si", 0.25, 0.75, 0.265], ["Si", 0.5, 0.0, 0.265], ["Si", 0.75, 0.25, 0.265], ["Si", 0.5, 0.5, 0.265], ["Si", 0.75, 0.75, 0.265], ["Si", 0.125, 0.375, 0.2208], ["Si", 0.375, 0.125, 0.2208], ["Si", 0.125, 0.875, 0.2208], ["Si", 0.375, 0.625, 0.2208], ["Si", 0.625, 0.375, 0.2208], ["Si", 0.875, 0.125, 0.2208], ["Si", 0.625, 0.875, 0.2208], ["Si", 0.875, 0.625, 0.2208], ["Si", 0.0, 0.25, 0.1767], ["Si", 0.25, 0.0, 0.1767], ["Si", 0.0, 0.75, 0.1767], ["Si", 0.25, 0.5, 0.1767], ["Si", 0.5, 0.25, 0.1767], ["Si", 0.75, 0.0, 0.1767], ["Si", 0.5, 0.75, 0.1767], ["Si", 0.75, 0.5, 0.1767], ["Si", 0.125, 0.125, 0.1325], ["Si", 0.375, 0.375, 0.1325], ["Si", 0.125, 0.625, 0.1325], ["Si", 0.375, 0.875, 0.1325], ["Si", 0.625, 0.125, 0.1325], ["Si", 0.875, 0.375, 0.1325], ["Si", 0.625, 0.625, 0.1325], ["Si", 0.875, 0.875, 0.1325], ["Si", 0.0032, 0.9981, 0.0862], ["Si", 0.2504, 0.2484, 0.087], ["Si", 0.0007, 0.4968, 0.0895], ["Si", 0.2589, 0.7417, 0.0885], ["Si", 0.5038, 0.9971, 0.0894], ["Si", 0.7544, 0.246, 0.0878], ["Si", 0.505, 0.4964, 0.0862], ["Si", 0.7542, 0.745, 0.0877], ["Si", 0.1209, 0.3742, 0.0437], ["Si", 0.3846, 0.125, 0.0452], ["Si", 0.1367, 0.8681, 0.0455], ["Si", 0.3849, 0.6217, 0.0401], ["Si", 0.6317, 0.3685, 0.0424], ["Si", 0.875, 0.121, 0.0406], ["Si", 0.6264, 0.8685, 0.0452], ["Si", 0.8781, 0.6158, 0.0437], ["Si", 0.9752, 0.2729, 0.9982], ["Si", 0.2851, 0.975, 0.0044], ["Si", 0.0309, 0.7202, 0.0047], ["Si", 0.2388, 0.5082, 0.0009], ["Si", 0.5284, 0.2232, 0.9981], ["Si", 0.7283, 0.006, 0.9994], ["Si", 0.4942, 0.7678, 0.9948], ["Si", 0.7652, 0.4808, 0.9968], ["O", 0.7604, 0.9397, 0.9546], ["O", 0.4671, 0.7758, 0.6282], ["O", 0.9814, 0.2271, 0.8492], ["O", 0.5125, 0.1957, 0.7395], ["Al", 0.2136, 0.2512, 0.7465], ["O", 0.2508, 0.6809, 0.4815], ["Sm", 0.6421, 0.4986, 0.5496], ["O", 0.4944, 0.2768, 0.9518], ["O", 0.9492, 0.6277, 0.781], ["O", 0.7864, 0.6663, 0.881], ["Al", 0.5136, 0.2818, 0.8958], ["O", 0.5733, 0.4525, 0.7099], ["O", 0.3924, 0.9355, 0.7758], ["O", 0.4531, 0.7879, 0.5384], ["Al", 0.945, 0.0823, 0.8213], ["Sm", 0.953, 0.9767, 0.5748], ["Sm", 0.8985, 0.3534, 0.7866], ["O", 0.5826, 0.7984, 0.7084], ["Al", 0.11, 0.1029, 0.9302], ["O", 0.3149, 0.9911, 0.5437], ["O", 0.6162, 0.1025, 0.9855], ["O", 0.2064, 0.13, 0.886], ["Al", 0.3759, 0.8486, 0.6662], ["O", 0.5502, 0.5851, 0.8689], ["O", 0.7471, 0.7496, 0.7956], ["Al", 0.1082, 0.8158, 0.6595], ["O", 0.0611, 0.5305, 0.7093], ["Al", 0.0937, 0.6486, 0.9234], ["O", 0.4889, 0.3831, 0.8007], ["O", 0.8871, 0.3866, 0.4584], ["O", 0.9046, 0.4323, 0.6422], ["O", 0.6088, 0.3305, 0.5899], ["Al", 0.6496, 0.6352, 0.9114], ["O", 0.0092, 0.7805, 0.5494], ["O", 0.0624, 0.49, 0.9185], ["O", 0.3695, 0.8713, 0.8777], ["O", 0.6435, 0.6243, 0.4597], ["Sm", 0.7287, 0.1197, 0.7321], ["O", 0.718, 0.5039, 0.7991], ["O", 0.9203, 0.4862, 0.843], ["O", 0.0478, 0.9887, 0.5042], ["Al", 0.82, 0.6204, 0.8243], ["Sm", 0.4109, 0.3814, 0.6181], ["O", 0.1741, 0.38, 0.8537], ["O", 0.047, 0.7408, 0.878], ["Sm", 0.172, 0.9101, 0.8669], ["O", 0.1043, 0.1276, 0.5844], ["O", 0.8275, 0.5861, 0.5475], ["O", 0.104, 0.0436, 0.812], ["O", 0.6446, 0.0081, 0.7861], ["Al", 0.4634, 0.8155, 0.7463], ["O", 0.214, 0.0455, 0.9671], ["Al", 0.8688, 0.8645, 0.6704], ["O", 0.8647, 0.1567, 0.7801], ["O", 0.5036, 0.1297, 0.8744], ["O", 0.2441, 0.6105, 0.8913], ["O", 0.2856, 0.525, 0.6498], ["Sm", 0.2315, 0.1621, 0.5302], ["Sm", 0.4727, 0.0961, 0.8048], ["O", 0.0231, 0.9827, 0.9101], ["O", 0.8381, 0.3406, 0.7169], ["O", 0.0746, 0.2713, 0.661], ["O", 0.3309, 0.7687, 0.7138], ["Sm", 0.1039, 0.5942, 0.8305], ["Sm", 0.522, 0.9535, 0.9119], ["Al", 0.4716, 0.9452, 0.5402], ["Al", 0.4205, 0.6956, 0.5823], ["Al", 0.7204, 0.8959, 0.8185], ["O", 0.269, 0.32, 0.48], ["O", 0.237, 0.8991, 0.6453], ["O", 0.1192, 0.461, 0.5765], ["Al", 0.9225, 0.6812, 0.5152], ["O", 0.4859, 0.4773, 0.4903], ["O", 0.6526, 0.3479, 0.8745], ["O", 0.3673, 0.8782, 0.4546], ["O", 0.8256, 0.7746, 0.4825], ["O", 0.1482, 0.6284, 0.9848], ["Al", 0.993, 0.3781, 0.6948], ["O", 0.069, 0.6783, 0.6351], ["O", 0.0035, 0.9353, 0.6484], ["O", 0.8662, 0.9512, 0.8367], ["O", 0.8037, 0.8356, 0.6178], ["O", 0.5576, 0.7386, 0.9471], ["O", 0.2772, 0.2342, 0.8016], ["Al", 0.3269, 0.389, 0.8227], ["Al", 0.9813, 0.6636, 0.7268], ["Al", 0.4841, 0.3585, 0.7434], ["O", 0.2102, 0.1031, 0.7236], ["O", 0.4544, 0.9864, 0.6787], ["O", 0.8551, 0.7114, 0.6941], ["Sm", 0.6238, 0.9119, 0.6428], ["O", 0.651, 0.8803, 0.8698], ["Sm", 0.6645, 0.6427, 0.7411], ["O", 0.3247, 0.3116, 0.5627], ["O", 0.6341, 0.179, 0.6672], ["O", 0.3955, 0.884, 0.982], ["O", 0.2811, 0.5336, 0.7986], ["Sm", 0.391, 0.6972, 0.8411], ["O", 0.0701, 0.3246, 0.75], ["O", 0.7734, 0.9701, 0.6927], ["O", 0.5272, 0.024, 0.4927], ["O", 0.6844, 0.5491, 0.6203], ["O", 0.1473, 0.1394, 0.4562], ["O", 0.0821, 0.7906, 0.7164], ["O", 0.3252, 0.3667, 0.7299], ["Sm", 0.6648, 0.1685, 0.5546], ["Sm", 0.87, 0.8534, 0.9029], ["Sm", 0.1952, 0.9192, 0.759], ["O", 0.0228, 0.2288, 0.9498], ["Sm", 0.2627, 0.5599, 0.72], ["O", 0.7098, 0.2713, 0.4962], ["Al", 0.6018, 0.4572, 0.8366], ["O", 0.8687, 0.3742, 0.9798], ["O", 0.8498, 0.1485, 0.5774], ["O", 0.2828, 0.435, 0.9589], ["Al", 0.1748, 0.5763, 0.6114], ["Sm", 0.9145, 0.3756, 0.9006], ["O", 0.454, 0.5408, 0.5724], ["O", 0.7106, 0.5348, 0.9522], ["O", 0.3877, 0.3795, 0.8779], ["O", 0.2582, 0.6751, 0.5755], ["Al", 0.2436, 0.4467, 0.9037], ["Al", 0.4831, 0.1433, 0.6835], ["Sm", 0.1932, 0.1095, 0.6521], ["Sm", 0.9991, 0.3071, 0.5966], ["Sm", 0.2053, 0.8201, 0.5296], ["Al", 0.151, 0.2126, 0.8424], ["O", 0.4939, 0.6877, 0.7789], ["O", 0.0153, 0.5815, 0.4831], ["O", 0.367, 0.2128, 0.6538], ["O", 0.9822, 0.7435, 0.9558], ["Sm", 0.8636, 0.6296, 0.6154], ["O", 0.572, 0.0037, 0.58], ["Sm", 0.2985, 0.4845, 0.5217], ["Sm", 0.7076, 0.3788, 0.6583], ["O", 0.2041, 0.7787, 0.8106]]}, "structure_after_r2scan": {"lattice_angstrom": [[10.88, 0.0, 0.0], [0.0, 10.88, 0.0], [0.0, 0.0, 30.789]], "sites_fractional": [["Si", 0.0414, 0.0244, 0.4499], ["Si", 0.2349, 0.2517, 0.4327], ["Si", 0.9787, 0.4987, 0.4396], ["Si", 0.2814, 0.765, 0.4363], ["Si", 0.4808, 0.9812, 0.4424], ["Si", 0.7722, 0.2926, 0.4464], ["Si", 0.531, 0.5287, 0.4396], ["Si", 0.7418, 0.7294, 0.4398], ["Si", 0.1198, 0.3903, 0.3945], ["Si", 0.3816, 0.1301, 0.3976], ["Si", 0.1271, 0.8768, 0.4002], ["Si", 0.3886, 0.6281, 0.394], ["Si", 0.6318, 0.3802, 0.3973], ["Si", 0.8769, 0.1266, 0.4079], ["Si", 0.628, 0.8772, 0.4001], ["Si", 0.8721, 0.6269, 0.3926], ["Si", 0.996, 0.2489, 0.3554], ["Si", 0.2519, 0.0019, 0.3541], ["Si", 0.0032, 0.7547, 0.3535], ["Si", 0.2547, 0.505, 0.3523], ["Si", 0.5053, 0.2536, 0.3536], ["Si", 0.7552, 0.0047, 0.357], ["Si", 0.5085, 0.7571, 0.3518], ["Si", 0.7502, 0.5, 0.3506], ["Si", 0.125, 0.125, 0.3092], ["Si", 0.375, 0.375, 0.3092], ["Si", 0.125, 0.625, 0.3092], ["Si", 0.375, 0.875, 0.3092], ["Si", 0.625, 0.125, 0.3092], ["Si", 0.875, 0.375, 0.3092], ["Si", 0.625, 0.625, 0.3092], ["Si", 0.875, 0.875, 0.3092], ["Si", 0.0, 0.0, 0.265], ["Si", 0.25, 0.25, 0.265], ["Si", 0.0, 0.5, 0.265], ["Si", 0.25, 0.75, 0.265], ["Si", 0.5, 0.0, 0.265], ["Si", 0.75, 0.25, 0.265], ["Si", 0.5, 0.5, 0.265], ["Si", 0.75, 0.75, 0.265], ["Si", 0.125, 0.375, 0.2208], ["Si", 0.375, 0.125, 0.2208], ["Si", 0.125, 0.875, 0.2208], ["Si", 0.375, 0.625, 0.2208], ["Si", 0.625, 0.375, 0.2208], ["Si", 0.875, 0.125, 0.2208], ["Si", 0.625, 0.875, 0.2208], ["Si", 0.875, 0.625, 0.2208], ["Si", 0.0, 0.25, 0.1767], ["Si", 0.25, 0.0, 0.1767], ["Si", 0.0, 0.75, 0.1767], ["Si", 0.25, 0.5, 0.1767], ["Si", 0.5, 0.25, 0.1767], ["Si", 0.75, 0.0, 0.1767], ["Si", 0.5, 0.75, 0.1767], ["Si", 0.75, 0.5, 0.1767], ["Si", 0.125, 0.125, 0.1325], ["Si", 0.375, 0.375, 0.1325], ["Si", 0.125, 0.625, 0.1325], ["Si", 0.375, 0.875, 0.1325], ["Si", 0.625, 0.125, 0.1325], ["Si", 0.875, 0.375, 0.1325], ["Si", 0.625, 0.625, 0.1325], ["Si", 0.875, 0.875, 0.1325], ["Si", 0.0009, 0.9998, 0.0876], ["Si", 0.2483, 0.2479, 0.0869], ["Si", 0.996, 0.5005, 0.0902], ["Si", 0.2584, 0.7423, 0.0894], ["Si", 0.4952, 0.0015, 0.0875], ["Si", 0.7514, 0.2483, 0.0886], ["Si", 0.5016, 0.4989, 0.0875], ["Si", 0.7486, 0.7494, 0.088], ["Si", 0.1157, 0.3745, 0.0462], ["Si", 0.3694, 0.1235, 0.0399], ["Si", 0.1332, 0.8687, 0.0483], ["Si", 0.38, 0.6204, 0.0408], ["Si", 0.6244, 0.371, 0.0443], ["Si", 0.8707, 0.1205, 0.0424], ["Si", 0.6175, 0.8696, 0.0446], ["Si", 0.8694, 0.6187, 0.0446], ["Si", 0.9686, 0.2755, 0.0021], ["Si", 0.2666, 0.9654, 0.9994], ["Si", 0.0257, 0.7233, 0.0089], ["Si", 0.2302, 0.5071, 0.0031], ["Si", 0.5221, 0.2293, 0.9993], ["Si", 0.7207, 0.0107, 0.0012], ["Si", 0.4853, 0.7645, 0.9946], ["Si", 0.7568, 0.4824, 0.9986], ["O", 0.7471, 0.9484, 0.955], ["O", 0.4698, 0.765, 0.6229], ["O", 0.98, 0.2356, 0.854], ["O", 0.5009, 0.1803, 0.7404], ["Al", 0.2063, 0.2446, 0.7494], ["O", 0.2415, 0.6927, 0.4805], ["Sm", 0.6416, 0.4782, 0.5426], ["O", 0.4965, 0.2902, 0.9532], ["O", 0.9328, 0.6443, 0.785], ["O", 0.7756, 0.655, 0.88], ["Al", 0.5178, 0.2875, 0.8974], ["O", 0.5647, 0.4275, 0.7066], ["O", 0.3729, 0.9036, 0.7735], ["O", 0.4374, 0.7832, 0.5347], ["Al", 0.9398, 0.0702, 0.8374], ["Sm", 0.9442, 0.9654, 0.5818], ["Sm", 0.886, 0.3364, 0.7901], ["O", 0.566, 0.7982, 0.7043], ["Al", 0.0897, 0.1088, 0.9292], ["O", 0.3287, 0.0026, 0.5434], ["O", 0.6115, 0.1102, 0.9867], ["O", 0.2039, 0.1412, 0.8914], ["Al", 0.3632, 0.8429, 0.653], ["O", 0.5404, 0.5872, 0.8659], ["O", 0.7061, 0.735, 0.796], ["Al", 0.1196, 0.8114, 0.6638], ["O", 0.0418, 0.5173, 0.7148], ["Al", 0.0908, 0.6556, 0.9284], ["O", 0.4795, 0.3813, 0.7998], ["O", 0.8892, 0.385, 0.455], ["O", 0.8984, 0.4126, 0.6476], ["O", 0.5877, 0.3068, 0.5852], ["Al", 0.6382, 0.6278, 0.9104], ["O", 0.0019, 0.7763, 0.5494], ["O", 0.0281, 0.5131, 0.918], ["O", 0.3856, 0.9058, 0.8661], ["O", 0.6406, 0.6244, 0.457], ["Sm", 0.7256, 0.1047, 0.7385], ["O", 0.7041, 0.4958, 0.7964], ["O", 0.9033, 0.484, 0.8413], ["O", 0.0515, 0.9921, 0.5021], ["Al", 0.8017, 0.6149, 0.8221], ["Sm", 0.3962, 0.3797, 0.6166], ["O", 0.1768, 0.3865, 0.8605], ["O", 0.0468, 0.7532, 0.8845], ["Sm", 0.1762, 0.9146, 0.8733], ["O", 0.0989, 0.1096, 0.5861], ["O", 0.8171, 0.587, 0.5425], ["O", 0.0992, 0.0457, 0.8186], ["O", 0.625, 0.9922, 0.7902], ["Al", 0.4324, 0.805, 0.7345], ["O", 0.1798, 0.9987, 0.9582], ["Al", 0.8805, 0.8468, 0.6768], ["O", 0.8442, 0.1404, 0.7961], ["O", 0.5119, 0.137, 0.8775], ["O", 0.2405, 0.6167, 0.8981], ["O", 0.2705, 0.5192, 0.6489], ["Sm", 0.2143, 0.1565, 0.5278], ["Sm", 0.4482, 0.068, 0.8112], ["O", 0.9864, 0.0205, 0.8974], ["O", 0.8307, 0.3029, 0.718], ["O", 0.0803, 0.2652, 0.6638], ["O", 0.2974, 0.7715, 0.6999], ["Sm", 0.0877, 0.5912, 0.8377], ["Sm", 0.5318, 0.9629, 0.9162], ["Al", 0.4763, 0.9368, 0.5374], ["Al", 0.4193, 0.6847, 0.5781], ["Al", 0.7117, 0.883, 0.8189], ["O", 0.2726, 0.3137, 0.4787], ["O", 0.2263, 0.882, 0.6274], ["O", 0.0566, 0.4964, 0.5812], ["Al", 0.9211, 0.6777, 0.5134], ["O", 0.4746, 0.4784, 0.4845], ["O", 0.6532, 0.3575, 0.8753], ["O", 0.3671, 0.8834, 0.4529], ["O", 0.8278, 0.7732, 0.4796], ["O", 0.1393, 0.6278, 0.9881], ["Al", 0.9845, 0.3604, 0.6979], ["O", 0.0672, 0.679, 0.6405], ["O", 0.0121, 0.934, 0.6562], ["O", 0.8646, 0.9233, 0.8327], ["O", 0.8159, 0.8299, 0.6228], ["O", 0.5502, 0.7298, 0.9477], ["O", 0.2651, 0.2373, 0.8054], ["Al", 0.322, 0.3894, 0.8242], ["Al", 0.9642, 0.6525, 0.7299], ["Al", 0.4746, 0.343, 0.7432], ["O", 0.2112, 0.0969, 0.7273], ["O", 0.4231, 0.9782, 0.6742], ["O", 0.8386, 0.6909, 0.6959], ["Sm", 0.6309, 0.915, 0.6457], ["O", 0.654, 0.8742, 0.8726], ["Sm", 0.6475, 0.6282, 0.7344], ["O", 0.256, 0.3318, 0.5672], ["O", 0.6267, 0.1326, 0.667], ["O", 0.3825, 0.8761, 0.9795], ["O", 0.2692, 0.5316, 0.8019], ["Sm", 0.3896, 0.711, 0.8302], ["O", 0.0604, 0.3086, 0.7517], ["O", 0.7843, 0.9496, 0.7009], ["O", 0.5358, 0.0183, 0.4905], ["O", 0.6845, 0.5184, 0.6158], ["O", 0.1413, 0.1417, 0.4515], ["O", 0.055, 0.7862, 0.7184], ["O", 0.3157, 0.3578, 0.7314], ["Sm", 0.6635, 0.1533, 0.5483], ["Sm", 0.8587, 0.8467, 0.9036], ["Sm", 0.1618, 0.9187, 0.7634], ["O", 0.0163, 0.2305, 0.9546], ["Sm", 0.2535, 0.5553, 0.7222], ["O", 0.7052, 0.2875, 0.4937], ["Al", 0.5907, 0.4559, 0.8352], ["O", 0.8607, 0.3745, 0.9852], ["O", 0.8441, 0.1516, 0.5801], ["O", 0.2708, 0.4328, 0.9608], ["Al", 0.1615, 0.579, 0.6119], ["Sm", 0.8833, 0.3874, 0.9035], ["O", 0.4514, 0.5322, 0.5666], ["O", 0.7075, 0.5278, 0.9515], ["O", 0.3953, 0.3851, 0.8782], ["O", 0.255, 0.6583, 0.5736], ["Al", 0.2625, 0.4545, 0.9053], ["Al", 0.4739, 0.1274, 0.6851], ["Sm", 0.1967, 0.0967, 0.653], ["Sm", 0.007, 0.3038, 0.5975], ["Sm", 0.2039, 0.8284, 0.5343], ["Al", 0.1444, 0.2229, 0.8479], ["O", 0.4466, 0.66, 0.7603], ["O", 0.0181, 0.5753, 0.4825], ["O", 0.37, 0.2098, 0.6545], ["O", 0.9831, 0.7618, 0.9607], ["Sm", 0.871, 0.6095, 0.613], ["O", 0.5856, 0.9795, 0.5759], ["Sm", 0.2849, 0.4962, 0.5159], ["Sm", 0.7018, 0.3454, 0.6548], ["O", 0.1924, 0.7783, 0.8156]]}, "definitions": "The barrier for holes is the channel's valence edge less the insulator's, and that for electrons is the insulator's conduction edge less the channel's. By our own rule, the glass's valence edge passes over one filled level for every 20 anions, which in oxides usually puts it 0.2 to 0.7 eV under the highest, and with nitrogen can put it further. Its conduction edge passes over up to as many empty levels that are spread over fewer than ten atoms.", "run_times": ["r²SCAN and HSE06 on the channel's crystal in our DFT code (8 atoms): 26 s on 16 vCPUs (Intel Xeon).", "melt, quench and vibrations of the glass with PET-MAD, 6 runs (105 atoms): 2,243 to 2,611 s each on 4 vCPUs (AMD EPYC).", "r²SCAN relaxation of the glass in our DFT code, 6 runs (105 atoms): 200 to 678 s each on 16 vCPUs (AMD EPYC, Intel Xeon).", "levels of the glass in our DFT code, once with HSE06 and twice with dielectric-dependent PBE0, 6 runs (105 atoms): 163 to 250 s each on 16 vCPUs (AMD EPYC).", "melt and quench of the insulator on the channel with PET-MAD, 10 runs (224 atoms): 530 to 1,203 s each on 16 vCPUs (AMD EPYC, Intel Xeon).", "r²SCAN relaxation of the stack in our DFT code, 10 runs (224 atoms): 123 to 314 s each on 16 vCPUs (AMD EPYC, Intel Xeon)."]}